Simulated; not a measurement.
{"formula": "Ca4Al6WO16", "space_group": "I-43m", "property": "refractive index and optical absorption", "method": {"name": "r²SCAN by independent particles, moved to HSE06's gap, without excitons, local fields, phonons or spin–orbit coupling", "program": "dft", "known_error": "In our tests on 54 crystals with direct gaps over 1.2 eV, it missed the refractive index measured below the gap by 3% on average, while Abbe numbers were about a quarter too high, and absorption near the edge was often only half the measured."}, "notes": ["If p, d or f levels of W form a band edge, spin–orbit coupling mixes them, which can brighten a weak or forbidden transition, though not one that parity forbids.", "The onsets share the error of HSE06's gap. In our tests on 35 oxides of early transition metals to which it gave over 4 eV, HSE06's gap was always wider than the measured one, mostly an edge of absorption, by 1.0 eV on average.", "The remaining notes are on the crystal's structure and ground state.", "A real form can lie above another if it is made at high pressure or temperature. DFT can also misrank two forms, as r²SCAN puts rutile above anatase, and hcp Co above bcc.", "In a wide-gap oxide of Ti, V, Nb, Ta, Mo or W, the gap in r²SCAN is typically 0 to 15% below the measured edge of absorption, by our tests."], "structure": {"cell": {"a": 9.362}, "sites": [["Ca", "8c", 0.2501, 0.2501, 0.2501], ["Al", "12d", 0.25, 0.5, 0], ["W", "2a", 0, 0, 0], ["O", "8c", 0.3906, 0.3906, 0.3906], ["O", "24g", 0.1542, 0.1542, 0.458]], "relaxed_in": "r²SCAN", "starting_structure": "a calculated one from the Open Quantum Materials Database"}, "values": {"refractive_index_at_long_wavelengths": 1.62, "electronic_permittivity": 2.64, "refractive_index_at_589_nm": 1.64, "abbe_number": 48, "onset_of_direct_absorption_at_1_per_μm_eV": 6.26, "onset_above_band_gap_eV": 0.72, "onset_of_direct_absorption_at_10_per_μm_eV": 6.45, "direct_absorption_at_589_nm_per_μm": 0, "efficiency_of_an_ideal_solar_cell_0.5_μm_thick_by_direct_absorption_percent": 0.0}, "ground_state": {"method": "r²SCAN", "program": "dft", "energy_above_hull_meV_per_atom": 53, "magnetic_order": "none"}, "notes_on_the_results": {"notes": ["Every transition is moved up by 1.05 eV, which makes the least direct gap 5.54 eV, as in HSE06. That is also its band gap.", "The transition across r²SCAN's least direct gap, at Γ, is forbidden or nearly so: its Kane energy 2|p|²/m is under 0.01 eV. The first transition at that point whose mean Kane energy is 1 eV or more lies 0.92 eV higher.", "Direct absorption that is under 1 per μm, but can still matter in a thick piece, begins at the least direct gap of 5.54 eV.", "Up to 13 eV, the mean ε₂, smoothed by 0.1 eV, has peaks of 2.2 at 7.0 eV, 1.6 at 7.9 eV, 3.3 at 9.7 eV and 4.1 at 10.3 eV.", "The remaining notes are on the crystal's structure and ground state.", "Another structure of this formula, one from the Materials Project in space group I-4, lies 17 meV per atom below the crystal."]}, "run_times": {"this_property": ["HSE06 single point with band energies (27 atoms, 3×3×3 k-mesh, bands at 3 k-points): 32 s on 16 vCPUs (AMD EPYC).", "r²SCAN single point with independent-particle optics (27 atoms, 4×4×4 k-mesh, 195 bands, k·p interpolation between the k-points): 81 s on 4 vCPUs (AMD EPYC).", "r²SCAN single point with independent-particle optics (27 atoms, 4×4×4 k-mesh, 1 k-point for the optics, 74 empty bands): 28 s on 4 vCPUs (AMD EPYC).", "Together these used 16 vCPU-minutes."]}}